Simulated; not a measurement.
{"formula": "Cs2AmBr6", "space_group": "P-3m1", "property": "Bader charges", "method": {"name": "r²SCAN+rVV10, with Bader's analysis of the density", "program": "our DFT code", "known_error": "In our tests on over 100 crystals, our DFT code's and VASP's mean charges of an element differed by 0.01 e in the median, and by about 0.3 e at most, in perchlorates, where our DFT code's match a calculation with all the electrons."}, "notes": ["A Bader charge is not an oxidation state: in a salt it's usually smaller, and in an alloy it also counts how the atoms share the space.", "Our own script averages the atoms' charges, and gives any maximum of the density on a bond between two like atoms of a non-metal or metalloid to those atoms.", "The values leave out spin–orbit coupling.", "The remaining notes are on the crystal's structure and ground state.", "Nearly all the compounds of Am from which the hull is built are copies of like elements' compounds, so a missing competing phase is likelier than usual.", "A partly filled 5f shell has several states in r²SCAN, and a calculation can end in one that is up to 0.1 eV per atom above the lowest, with another gap and another ranking of the magnetic orders. In our tests against measurement, r²SCAN bound trivalent americium too weakly, by about 0.8 eV for each Am atom, and tetravalent by 0.4. So it can make americium divalent where it really isn't.", "r²SCAN puts the filled 5f levels of americium too high and the empty ones too low, so the real gap may be much wider than r²SCAN's, as it was by 1.5 to 2 eV in our tests of three dioxides.", "r²SCAN+rVV10 can choose the wrong magnetic order, or give one to a crystal that really has none."], "caution": "The crystal's structure or ground state is in some doubt; see the notes after the results.", "values": {"mean_charges_e": {"Cs": 0.86, "Am": 1.94, "Br": -0.61}, "mean_basin_volumes_Å3": {"Cs": 38.1, "Am": 18.9, "Br": 38.3}}, "structure": {"cell": {"a": 7.716, "c": 6.305}, "sites": [["Cs", "2d", "1/3", "2/3", 0.2534], ["Am", "1a", 0, 0, 0], ["Br", "6i", 0.1711, 0.8289, 0.7552]], "relaxed_in": "r²SCAN+rVV10", "starting_structure": "a guess, made by putting other elements into another crystal's structure, with its cell estimated from like compounds, by learned potentials and a fit to DFT's volumes"}, "ground_state": {"method": "r²SCAN+rVV10", "program": "our DFT code", "energy_above_hull_meV_per_atom": 11, "magnetic_order": "ferromagnetic", "kind_of_order_is_decided_in_this_method": false}, "notes_on_the_results": {"notes": ["The remaining notes are on the crystal's structure and ground state.", "Another structure of this formula, one built by analogy with a form of Cs₂NpBr₆, in space group Fm-3m, lies 8 meV per atom below the crystal.", "The ground state's moments on americium are the spins alone, without the orbital moments that spin–orbit coupling brings. The real moments on americium, and their order, may be quite different, or they may vanish.", "A distortion to a lower symmetry strains the crystal by up to 0.7% and shifts atoms by up to 0.04 Å, which is averaged out in the structure that is given."]}, "run_times": {"this_property": ["Our DFT code, r²SCAN+rVV10 single point with Bader charges (9 atoms, 120 k-points, spin-polarised): 63 s on 16 vCPUs (Intel Xeon)."]}}